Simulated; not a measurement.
{"formula": "YRu4B4", "space_group": "I4_1/acd", "property": "Mössbauer parameters", "of": {"nucleus": "99Ru"}, "method": {"name": "r²SCAN", "program": "dft", "known_error": "In our tests its isomer shifts missed 11 measured ones by 0.06 mm/s on average, of a range of 1.9."}, "notes": ["The parameters are for atoms at rest. Velocities are for the γ ray of 89.4 keV. The coupling is eQVzz, for the excited level's tabulated quadrupole moment Q of +231 mb (Stone, IAEA, INDC(NDS)-0833, 2021).", "The isomer shift is against Ru metal, from the density at the nucleus by a straight line that is fitted to the measured shifts of 11 sites. Four of those are complex ions, which we calculated in salts of our own choice. We haven't compared this nucleus's calculated couplings with measured ones.", "Where the asymmetry is near 1, the signs and Vzz's axis say little."], "values": {"sites": {"Ru": {"isomer_shift_mm_per_s": -0.22, "quadrupole_coupling_mm_per_s": -0.43, "Vzz_1e21_V_per_m2": -5.6, "asymmetry": 0.9, "Vzz_axis": "towards a neighbouring B"}}}, "structure": {"origin_choice": 2, "cell": {"a": 7.447, "c": 14.992}, "sites": [["Y", "8b", 0, 0.25, 0.125], ["Ru", "32g", 0.1153, 0.102, 0.4366], ["B", "32g", 0.1413, 0.0829, 0.2937]], "relaxed_in": "r²SCAN", "starting_structure": "a measured one from the Crystallography Open Database"}, "ground_state": {"method": "r²SCAN", "program": "dft", "energy_above_hull_meV_per_atom": 0, "magnetic_order": "none"}, "notes_on_the_results": {"notes": ["By Löwdin's projections, Ru's d orbitals hold 7.22 electrons, and dxy + dx²−y² − (dxz + dyz)/2 − dz² is +0.10, with z along the axis of Vzz. These counts move charge from anions to cations, so they compare only between sites with like neighbours, and to about 0.03 electron. A positive imbalance makes Vzz more positive, but uneven p orbitals, which aren't counted, often outweigh it."]}, "run_times": {"this_property": ["r²SCAN single point with electric field gradients, 2 runs (36 atoms): 12 s (147 k-points) and 16 s (245 k-points) on 16 vCPUs (AMD EPYC).", "r²SCAN single point (36 atoms, 245 k-points): 23 s on 16 vCPUs (AMD EPYC).", "Together these used 14 vCPU-minutes."]}}